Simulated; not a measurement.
{"formula": "NaSr2ReN4", "space_group": "P2_1/m", "property": "spin–orbit splittings at the band edges", "method": {"name": "r²SCAN with spin–orbit coupling", "program": "dft", "known_error": "In our tests on 11 semiconductors with no atom heavier than tellurium, r²SCAN's split-off energies were typically 5% under the measured ones (in Carrier and Wei, arXiv:cond-mat/0403409), while its gaps are usually too narrow, and its spin splittings have had only one test against measurement (Sakano et al., arXiv:1205.3005)."}, "notes": ["The bands, and so the gap, were made self-consistent with spin–orbit coupling, with no atom moved.", "The crystal has an inversion, which with time reversal keeps every level twofold, so no band's spins are split.", "Coordinates of k are in the reciprocal axes of the conventional cell.", "The remaining notes are on the crystal's structure and ground state.", "The gap in r²SCAN is typically 20 to 30% too narrow, by our tests."], "structure": {"cell": {"a": 6.165, "b": 5.992, "c": 7.216, "beta": 103.4}, "sites": [["Na", "2e", 0.2371, 0.25, 0.3096], ["Sr", "2e", 0.7609, 0.25, 0.458], ["Sr", "2e", 0.7721, 0.25, 0.9634], ["Re", "2e", 0.2365, 0.25, 0.7939], ["N", "2e", 0.3827, 0.25, 0.04], ["N", "2e", 0.4392, 0.25, 0.6439], ["N", "4f", 0.0501, 0.0106, 0.7444]], "relaxed_in": "r²SCAN", "starting_structure": "a calculated one from the Open Quantum Materials Database"}, "values": {"r²SCAN_gap_without_the_coupling_eV": 2.52, "r²SCAN_gap_with_the_coupling_eV": 2.52, "valence_top_at": "near k = (0.5, 0, −0.25)", "conduction_bottom_at": "Γ", "valence_spin_splitting_meV": 0, "valence_spin_splitting_coefficient_α_eV_Å": 0, "conduction_spin_splitting_meV": 0, "conduction_spin_splitting_coefficient_α_eV_Å": 0}, "ground_state": {"method": "r²SCAN", "program": "dft", "energy_above_hull_meV_per_atom": 0, "magnetic_order": "none"}, "notes_on_the_results": {"notes": ["Without the coupling, neither edge is a threefold level that lies clear of the other bands, so no split-off energy is given."]}, "run_times": {"this_property": ["r²SCAN+SOC single point with band energies (16 atoms, 36 k-points, with a search for the band edges over many further k-points): 26 s on 16 vCPUs (Intel Xeon)."]}}